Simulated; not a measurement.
{"formula": "FeNiPt2", "space_group": "I4/mmm", "property": "optical response and colour of a metal", "method": {"name": "r²SCAN", "program": "dft", "known_error": "In our tests on 21 metals, its reflectance near 633 nm missed the measured one by 4 percentage points in the median, but by 19 to 28 in copper, TiN and AuAl₂, and in an earlier test by 38 in VN."}, "notes": ["The spectrum is that of independent particles, without local fields or spin–orbit coupling. The free electrons' damping isn't calculated, but taken as 0.1 eV. The transitions between bands are smeared by 0.1 eV, and their lifetimes, which would smooth peaks and dips, are left out.", "A reflectance is a flat surface's at normal incidence, and the colour is that of its mirror reflection in daylight. They and ε are means over polarisations. The film is free-standing and has that mean ε, and the sunlight is AM1.5G. The sphere is far smaller than the wavelength, and a value for a range is a mean over photon energy.", "These are the figures of the magnetic order that is given, and can change much with that order. The plasma energy and colour can be far off if the moments are false.", "The lowest plasmon is taken as the first energy at which ε₁ rises through zero with an ε₂ under 2, or under 5 if that zero is sharp. The strongest peak of energy loss can lie far higher. Over 8 eV ε₁ often grazes zero, so the plasmon can be many eV wide, and another zero could have counted. Its energy hasn't been tested against measurement.", "The remaining notes are on the crystal's structure and ground state.", "r²SCAN puts the magnetic metals Cr, Fe and Co too low in energy beside many of their compounds, so one that has been made can seem unstable, most of all where that element is among its competing phases.", "r²SCAN can give a metal moments that are too large, or that the real one lacks, and can choose the wrong order."], "caution": "The crystal's structure or ground state is in some doubt; see the notes after the results.", "structure": {"cell": {"a": 3.862, "c": 7.248}, "sites": [["Fe", "2a", 0, 0, 0], ["Ni", "2b", 0, 0, 0.5], ["Pt", "4d", 0, 0.5, 0.25]], "relaxed_in": "r²SCAN", "starting_structure": "a calculated one from the Alexandria database"}, "values": {"unscreened_plasma_energy_of_free_electrons_eV": 6.11, "least_unscreened_plasma_energy_over_polarisations_eV": 6.05, "polarisation_of_plasmon_and_onset": "none, as they are those of the mean ε", "lowest_plasmon_eV": 23.04, "interband_onset_eV": null, "reflectance_percent": {"450 nm": 66, "550 nm": 64, "633 nm": 65, "650 nm": 64}, "permittivity_at_633_nm": {"ε1": -3.5, "ε2": 37}, "interband_ε2": {"0.5 eV": 54, "0.75 eV": 33, "1 eV": 22, "1.25 eV": 28, "1.5 eV": 31, "2 eV": 36, "3 eV": 16, "5 eV": 6.4}, "plasmonic_quality_−ε1/ε2_at_633_nm": 0.09, "colour_CIELAB": {"L*": 85, "a*": 1, "b*": -1, "C*": 1}, "sunlight_absorbed_by_an_opaque_piece_percent": 34, "daylight_through_a_10_nm_film_percent": 13, "width_of_hyperbolic_range_eV": 0.0, "absorption_of_a_small_sphere_in_water_um2_per_um3": {"400 to 700 nm": 10, "700 to 1350 nm": 4.4}, "mean_interband_ε2_from_800_to_2500_nm": 31}, "ground_state": {"method": "r²SCAN", "program": "dft", "energy_above_hull_meV_per_atom": 17, "magnetic_order": "ferromagnetic"}, "notes_on_the_results": {"notes": ["The mean ε₁ first rises through zero at 1.19 eV, but with an ε₂ of 28 that is too damped to count as a plasmon. The lowest zero that is sharp, or has little loss, is the plasmon at 23.04 eV.", "Up to 8 eV, the mean ε₂ of the transitions between bands has a local peak of 37 at 1.9 eV. It is already over 1 at 0.3 eV, the lowest energy that is looked at, so no onset is given. A clear window, in which it stays under 1 just above the plasmon, is looked for only where the plasmon lies under 5 eV.", "The absorption of a small sphere of it in water has no strong, clear peak between 0.5 and 5 eV, but rises to 82 μm² per μm³ by 5 eV. The sphere's plasmon needs ε₁ near −3.5 and a small ε₂.", "From 6.94 eV to 8 eV, the highest that is looked at, ε₁ is negative for one polarisation and positive for another, and that is the widest of several such stretches. But to count as hyperbolic it has to be larger in size than ε₂ in both, and no such range is 0.05 eV wide. Within that stretch it comes nearest at 7.17 eV, where ε is −0.45 + 3.8i across c and 0.43 + 3.7i along c.", "The remaining notes are on the crystal's structure and ground state.", "The crystal lies 17 meV per atom above another structure of this formula, one from the Materials Project in space group P4/mmm."]}, "run_times": {"this_property": ["r²SCAN single point with independent-particle optics (4 atoms, 3,888 k-points, 972-point k-mesh for the optics, 77 bands, k·p interpolation between the k-points, spin-polarised): 2.3 min on 4 vCPUs (AMD EPYC)."]}}